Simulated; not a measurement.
{"formula": "La2TiP2N6", "space_group": "R-3m", "property": "refractive index and optical absorption", "method": {"name": "r²SCAN by independent particles, moved to HSE06's gap, without excitons, local fields, phonons or spin–orbit coupling", "program": "dft", "known_error": "In our tests on 54 crystals with direct gaps over 1.2 eV, it missed the refractive index measured below the gap by 3% on average, while Abbe numbers were about a quarter too high, and absorption near the edge was often only half the measured."}, "notes": ["r²SCAN misplaces the f levels of La, so the transitions from or to them are unreliable.", "The onsets share the error of HSE06's gap. In our tests on 150 semiconductors to which it gave 1 to 4 eV, HSE06 missed the measured gap by 0.3 eV on average, and was up to about 1 eV too narrow in ionic ones.", "Coordinates of k are in the reciprocal axes of the conventional cell.", "The remaining notes are on the crystal's structure and ground state.", "The gap in r²SCAN is typically 20 to 30% too narrow, by our tests."], "structure": {"cell": {"a": 5.511, "c": 15.891}, "sites": [["La", "6c", 0, 0, 0.2294], ["Ti", "3a", 0, 0, 0], ["P", "6c", 0, 0, 0.4345], ["N", "18h", 0.1645, 0.8355, 0.5885]], "relaxed_in": "r²SCAN", "starting_structure": "a calculated one from the Alexandria database"}, "values": {"refractive_index_at_long_wavelengths": 2.72, "electronic_permittivity": 7.42, "refractive_index_at_589_nm": 2.93, "refractive_index_at_589_nm_by_polarisation": {"across c": 2.97, "along c": 2.84}, "birefringence_at_long_wavelengths": 0.148, "birefringence_at_589_nm": 0.132, "abbe_number": null, "onset_of_direct_absorption_at_1_per_μm_eV": 2.57, "onset_above_band_gap_eV": 0.62, "onset_of_direct_absorption_at_10_per_μm_eV": 3.27, "direct_absorption_at_589_nm_per_μm": 0, "efficiency_of_an_ideal_solar_cell_0.5_μm_thick_by_direct_absorption_percent": 9.2}, "ground_state": {"method": "r²SCAN", "program": "dft", "energy_above_hull_meV_per_atom": 80, "magnetic_order": "none"}, "notes_on_the_results": {"notes": ["Every transition is moved up by 0.93 eV, which makes the least direct gap 2.29 eV, as in HSE06. The band gap in HSE06 is 1.95 eV, and without phonons nothing is absorbed between the two.", "The transition across r²SCAN's least direct gap, at the zone-boundary point k = (0, 0, 1.5), is weak: its Kane energy 2|p|²/m is 0.26 eV, as a mean over polarisations (0.00 across c and 0.78 along c). The first transition at that point whose mean Kane energy is 1 eV or more lies 1.31 eV higher.", "Some polarisation reaches 1 per μm at 2.32 eV, and at 2.95 eV all of them do, a spread of 0.63 eV. By axis, it is first reached at 2.95 eV across c and 2.32 eV along c.", "Up to 9 eV, the mean ε₂, smoothed by 0.1 eV, has peaks of 9.3 at 4.3 eV and 8.8 at 6.1 eV.", "The mean index rises by 0.1876 from 656 to 486 nm, for an Abbe number of 10.3, which doesn't count, since the crystal absorbs at or near those wavelengths.", "Sunlight (AM1.5G) offers 15.7 mA/cm² above the band gap of 1.95 eV, of which a film 500 nm thick on a mirror, with no reflection at its front, absorbs 6.2 by direct transitions. With only the radiative loss of a perfect absorber with that gap, a film's efficiency would be 9.2%. With so indirect a gap a real film also absorbs with a phonon's help, as silicon does, and could be far more efficient."]}, "run_times": {"this_property": ["HSE06 single point with band energies (11 atoms, 100 k-points, bands at 2 k-points): 16 s on 16 vCPUs (AMD EPYC).", "r²SCAN single point with independent-particle optics (11 atoms, 5×5×5 k-mesh, 98 bands, k·p interpolation between the k-points): 31 s on 4 vCPUs (AMD EPYC).", "r²SCAN single point with independent-particle optics (11 atoms, 5×5×5 k-mesh, 1 k-point for the optics, 44 empty bands): 9 s on 4 vCPUs (AMD EPYC).", "Together these used 6.9 vCPU-minutes."]}}